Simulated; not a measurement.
{"formula": "Zr(HPO4)2", "space_group": "I4_1cd", "property": "band gap", "method": {"name": "HSE06, without phonons or spin–orbit coupling, but for the values that name the coupling", "program": "dft"}, "notes": ["Coordinates of k are in the reciprocal axes of the conventional cell."], "values": {"band_gap_eV": 6.42, "gap_type": "indirect, but nearly direct", "valence_top_at": "zone-boundary point k = (1, 0, 0)", "conduction_bottom_at": "Γ", "least_direct_gap_eV": 6.44, "least_direct_gap_at": "Γ", "band_gap_with_spin_orbit_eV": 6.41}, "structure": {"cell": {"a": 11.334, "c": 10.802}, "sites": [["Zr", "8a", 0, 0, 0], ["H", "16b", 0.2065, 0.2366, 0.3417], ["P", "16b", 0.0393, 0.1963, 0.2528], ["O", "16b", 0.0053, 0.1293, 0.865], ["O", "16b", 0.0173, 0.3177, 0.7475], ["O", "16b", 0.0199, 0.1293, 0.1333], ["O", "16b", 0.1789, 0.21, 0.261]], "relaxed_in": "r²SCAN", "starting_structure": "a measured one from the Crystallography Open Database"}, "ground_state": {"method": "r²SCAN", "program": "dft", "energy_above_hull_meV_per_atom": 2, "band_gap_eV": 5.22, "magnetic_order": "none"}, "notes_on_the_results": {"notes": ["The gap with spin–orbit coupling is HSE06's, less the 0.01 eV that the coupling takes from the gap in r²SCAN on this structure."], "on_the_method": {"known_error": "In our tests on 19 crystals other than halides to which it gave over 6 eV, HSE06 missed the measured gap, mostly an edge of absorption, by 0.65 eV on average, and was usually too narrow."}}, "run_times": {"this_property": ["HSE06 single point with band energies (52 atoms, 2×2×2 k-mesh, bands at 1 k-point): 62 s on 16 vCPUs (AMD EPYC).", "r²SCAN+SOC single point with band energies (52 atoms, 3×3×3 k-mesh, with a search for the band edges over many further k-points): 2.5 min on 16 vCPUs (AMD EPYC).", "Together these used 56 vCPU-minutes.", "Of these, the runs added for a study of the band edges with spin–orbit coupling (methods run: r²SCAN+SOC) used 39 vCPU-minutes.", "A calculation may also rest on runs that weren't added for it."]}}